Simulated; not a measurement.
{"series": "Al(CH3)2Cl2* + TiCl3* → Ti(CH3)Cl3* + Al(CH3)Cl2*, on the clean faces of conductors", "what_changes": "the face", "about": "These values are gathered from the members' own records, and the series may have further members that aren't given here. A pair of members is compared in the methods that have both. The methods disagree on it if two put it in opposite orders, each by more than any stated margin, and it's otherwise too close to tell if one is within that margin. Signs are counted likewise. A percentage is null where the mean size is within the margin. Agreement between methods doesn't show that they're right.", "quantities": [{"quantity": "the reaction's energy, in eV", "methods_and_checks": ["Plane-wave PAW DFT. rev-vdW-DF2 made the structures and vibrations, from starts that learned potentials proposed, and r²SCAN+rVV10, optB88-vdW and RPBE are single points on those structures. optB88-vdW is close kin to rev-vdW-DF2, so their agreement shows little, and RPBE has no dispersion, so it binds large fragments too weakly. A star marks what is adsorbed. Each fragment is alone in its cell on a clean face, where a film that grows is crowded and rough. Energies are electronic, with no zero-point energy unless they say so. Against 9 binding energies of H, O and small molecules on Ru, Rh and Ir, derived from measurements, the mean absolute error was 0.33 eV (29% of the mean size) in rev-vdW-DF2, 0.49 (43%) in r²SCAN+rVV10, 0.33 (29%) in optB88-vdW and 0.29 (25%) in RPBE. In rev-vdW-DF2, all of them were too strong. RPBE's error is mostly that of NH₃ and two alkanes, which it binds too weakly or not at all. In rev-vdW-DF2, 7 differences between them of over 0.2 eV (0.61 on average) were 25% off, and 100% had the right sign. So rev-vdW-DF2 missed our pass mark (0.2 eV and 25%, with differences under 50% off and 85% right in sign). Trends between faces are barely tested. No measured case had a halogen, a precursor or a large ligand, or was on Mo or a compound. In all 26 whole reactions that were checked against tabulated enthalpies (of metal halides, carbonyls and RuO₄), all four methods put the way from the gaseous precursor to the film too far uphill, by a mean 1.6 to 1.9 eV a molecule (47% to 57% of the mean size). Their spread doesn't show this error, and how it's shared among the steps is unknown."], "members": [{"member": "Al₃Ti(110)", "note": "TiCl3* has a moment in r²SCAN+rVV10 that differs from rev-vdW-DF2's by over 2 μB, so that energy may include the slab's own magnetism.", "rev-vdW-DF2": -0.71, "r²SCAN+rVV10": -0.72, "optB88-vdW": -0.57, "RPBE": -0.29}, {"member": "γ-TiAl(110)", "note": "TiCl3* has a moment, but r²SCAN+rVV10 would make the whole slab a magnet. So that method ran without spin, and its energy includes rev-vdW-DF2's change with spin, of -0.01 eV. TiCl3* has a moment in RPBE that differs from rev-vdW-DF2's by over 2 μB, so that energy may include the slab's own magnetism.", "rev-vdW-DF2": -0.64, "r²SCAN+rVV10": -0.81, "optB88-vdW": -0.52, "RPBE": -0.25}], "agreement": {"margin": 0.05, "all methods but RPBE": {"on_each_member's_sign": {"agree": 2, "disagree": 0}, "on_each_pair's_order": {"agree": 0, "disagree": 1}}, "all methods": {"on_each_member's_sign": {"agree": 2, "disagree": 0}, "on_each_pair's_order": {"agree": 0, "disagree": 1}}, "r²SCAN+rVV10 against rev-vdW-DF2": {"on_each_member's_sign": {"agree": 2, "disagree": 0}, "on_each_pair's_order": {"agree": 0, "disagree": 1}, "mean_difference": -0.09, "mean_absolute_difference_as_percent_of_the_mean_size": 13.3, "mean_absolute_difference_in_changes_between_members_as_percent_of_their_mean_size": 228.6}, "optB88-vdW against rev-vdW-DF2": {"on_each_member's_sign": {"agree": 2, "disagree": 0}, "on_each_pair's_order": {"agree": 0, "disagree": 0, "too_close_to_tell": 1}, "mean_difference": 0.13, "mean_absolute_difference_as_percent_of_the_mean_size": 19.3, "mean_absolute_difference_in_changes_between_members_as_percent_of_their_mean_size": 28.6}, "RPBE against rev-vdW-DF2": {"on_each_member's_sign": {"agree": 2, "disagree": 0}, "on_each_pair's_order": {"agree": 0, "disagree": 0, "too_close_to_tell": 1}, "mean_difference": 0.405, "mean_absolute_difference_as_percent_of_the_mean_size": 60.0, "mean_absolute_difference_in_changes_between_members_as_percent_of_their_mean_size": 42.9}}}, {"quantity": "the barrier, as the rise from the reactants to the highest of them, the top and the products, in eV", "methods_and_checks": ["Plane-wave PAW DFT. rev-vdW-DF2 made the structures and vibrations, from starts that learned potentials proposed, and r²SCAN+rVV10, optB88-vdW and RPBE are single points on those structures. optB88-vdW is close kin to rev-vdW-DF2, so their agreement shows little, and RPBE has no dispersion, so it binds large fragments too weakly. A star marks what is adsorbed. Each fragment is alone in its cell on a clean face, where a film that grows is crowded and rough. Energies are electronic, with no zero-point energy unless they say so. Against 15 barriers of small molecules on Ru, Rh, Ir and NiAl, derived from measurements (three are those of functionals that match molecular beams, one of them RPBE), the mean absolute error was 0.41 eV (46% of the mean size) in rev-vdW-DF2, 0.50 (55%) in r²SCAN+rVV10, 0.35 (39%) in optB88-vdW and 0.16 (18%) in RPBE. On average rev-vdW-DF2 put the 7 from the gas 0.56 eV (77%) too low, the 5 splittings on the surface 0.29 eV (31%) too low and the 3 recombinations 0.28 eV (22%) too high. In rev-vdW-DF2, 29 differences between them of over 0.2 eV (0.87 on average) were 58% off, and 86% had the right sign. So rev-vdW-DF2 missed our pass mark (0.2 eV and 25%, with differences under 50% off and 85% right in sign). RPBE met it. Trends between faces are barely tested. No measured case had a halogen, a precursor or a large ligand, or was on Mo or a silicide. In all 26 whole reactions that were checked against tabulated enthalpies (of metal halides, carbonyls and RuO₄), all four methods put the way from the gaseous precursor to the film too far uphill, by a mean 1.6 to 1.9 eV a molecule (47% to 57% of the mean size). Their spread doesn't show this error, and how it's shared among the steps is unknown."], "members": [{"member": "Al₃Ti(110)", "note": "On the lowest proposed path DFT couldn't converge this step's saddle, so the barrier is only an estimate, which may be too high or too low. TiCl3* has a moment in r²SCAN+rVV10 that differs from rev-vdW-DF2's by over 2 μB, so that energy may include the slab's own magnetism. ", "rev-vdW-DF2": 0.66, "r²SCAN+rVV10": 0.74, "optB88-vdW": 0.66, "RPBE": 0.94}, {"member": "γ-TiAl(110)", "note": "The saddle's mode hardly changes the reacting Al–C or C–Ti distance, so it's mainly another motion, such as a turn, a slide or an approach to the slab. TiCl3* has a moment, but r²SCAN+rVV10 would make the whole slab a magnet. So that method ran without spin, and its energy includes rev-vdW-DF2's change with spin, of -0.01 eV. TiCl3* has a moment in RPBE that differs from rev-vdW-DF2's by over 2 μB, so that energy may include the slab's own magnetism. ", "rev-vdW-DF2": 0.69, "r²SCAN+rVV10": 0.66, "optB88-vdW": 0.69, "RPBE": 1.07}], "agreement": {"margin": 0.05, "all methods but RPBE": {"on_each_member's_sign": {"agree": 2, "disagree": 0}, "on_each_pair's_order": {"agree": 0, "disagree": 0, "too_close_to_tell": 1}}, "all methods": {"on_each_member's_sign": {"agree": 2, "disagree": 0}, "on_each_pair's_order": {"agree": 0, "disagree": 1}}, "r²SCAN+rVV10 against rev-vdW-DF2": {"on_each_member's_sign": {"agree": 2, "disagree": 0}, "on_each_pair's_order": {"agree": 0, "disagree": 0, "too_close_to_tell": 1}, "mean_difference": 0.025, "mean_absolute_difference_as_percent_of_the_mean_size": 8.1, "mean_absolute_difference_in_changes_between_members_as_percent_of_their_mean_size": null}, "optB88-vdW against rev-vdW-DF2": {"on_each_member's_sign": {"agree": 2, "disagree": 0}, "on_each_pair's_order": {"agree": 0, "disagree": 0, "too_close_to_tell": 1}, "mean_difference": 0.0, "mean_absolute_difference_as_percent_of_the_mean_size": 0.0, "mean_absolute_difference_in_changes_between_members_as_percent_of_their_mean_size": null}, "RPBE against rev-vdW-DF2": {"on_each_member's_sign": {"agree": 2, "disagree": 0}, "on_each_pair's_order": {"agree": 0, "disagree": 0, "too_close_to_tell": 1}, "mean_difference": 0.33, "mean_absolute_difference_as_percent_of_the_mean_size": 48.9, "mean_absolute_difference_in_changes_between_members_as_percent_of_their_mean_size": null}}}]}